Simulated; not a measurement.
{"reaction": "InEt2(hmds) + NH3 → InEt2(NH2) + SiMe3(NHSiMe3)", "what": "Exchange of hmds in (bis(trimethylsilyl)amido)diethylindium (INCA-1) with NH3, in the gas", "ligands": {"Et": "ethyl", "hmds": "bis(trimethylsilyl)amido", "NH2": "amido"}, "about": "Each species is calculated as one uncharged molecule in vacuum, in its lowest form found, whatever its form in a real solid, liquid or vapour. Molecules are chosen to fill series, and some have never been made.", "series": ["Exchange of hmds in InEt2(hmds) with a co-reactant, in the gas"], "method": {"program": "The DFT code, in Gaussian basis sets, with all electrons and scalar relativity (X2C).", "structures": "Shapes, conformers and spins were searched with the learned potential OrbMol-v2. The lowest few of each spin were then relaxed in PBE0-D3(BJ), which also gave the harmonic vibrations. That used x2c-TZVPPall on C and H, and the energies' basis on other atoms.", "energies": "Single points on those structures, each with a search for lower electronic states, in x2c-TZVPPall (quadruple zeta from K on) with added diffuse functions, and with no counterpoise correction. Open shells are unrestricted, and so is a singlet where that lowers it. Each species has the spin that is lowest in ωB97M-V, which is the main method. ωB97M(2) is a double hybrid.", "CCSD(T)": "On restricted Hartree–Fock orbitals, in x2c-TZVPPall, plus MP2's change on going to x2c-QZVPPall with added diffuse functions. Hf to Hg instead have cc-pwCVTZ-PP and cc-pwCVQZ-PP, with core potentials. The valence is correlated, with any shells just under it, and the rest is frozen. It isn't extrapolated to a complete basis.", "thermal_terms": "An ideal gas at 1 bar, of rigid rotors with PBE0-D3(BJ)'s unscaled harmonic vibrations. The entropy of modes under about 100 cm⁻¹ is damped by Grimme's formula. Only one conformer counts, so entropies and free energies of floppy molecules are rough. All the methods share these terms, and the spin–orbit shift.", "charges_and_bond_orders": "Intrinsic charges and spin populations come from the DFT code's own form of intrinsic atomic orbitals, and bond orders are Wiberg–Mayer indices in similar orbitals.", "spin_orbit_coupling": "Its shift is that of self-consistent two-component PBE0, in a triple-zeta basis with spin–orbit core potentials on heavy atoms. A light degenerate radical has its first-order lowering instead, and a free F, Cl or Br atom has its hydride's shift plus that lowering (an atom's from the DFT code's built-in PBE atom)."}, "check_against_measurements": "This reaction counts as unchecked, as the check had too few cases like it. On 30 measured exchange enthalpies (nearly all the mean, per ligand, of replacing all of a centre's halides, methyls or hydrides with HF or water), ωB97M-V is off by a mean of 5 kJ/mol (11%), and passes the marks that were set beforehand.", "check_of_the_search": "Of 139 random reactions that were searched again, with 2.5 times the effort and other random starts, 0 of 263 species and 2 of 32 saddles came out over 4 kJ/mol lower. The largest fall in a barrier was 41 kJ/mol (13%). The reaction enthalpies moved by a mean of 0.1 kJ/mol (0.04%). That leaves out 1 whose repeat hadn't ended.", "products_less_reactants": {"enthalpy_at_298_K_kJ_per_mol": {"ωB97M-V": 25.5, "PBE0-D3(BJ)": 26.2, "r²SCAN-D4": 23.6, "ωB97M(2)": 25.2, "CCSD(T)": 28.8}, "agreement": "The 5 values agree on its sign. They span 5 kJ/mol, or 21% of ωB97M-V's.", "its_parts_kJ_per_mol": {"ωB97M-V electronic energy": 27.4, "spin–orbit shift": 0.0, "PBE0-D3(BJ) zero-point energy": 0.8, "heating to 298 K": -2.7}, "PBE0-D3(BJ)_entropy_at_298_K_J_per_mol_K": 45, "ωB97M-V_Gibbs_energy_at_1_bar_kJ_per_mol": {"298 K": 12, "500 K": 1, "700 K": -12}, "D3(BJ)_dispersion's_part_of_PBE0's_value_kJ_per_mol": 27.9}, "barrier": {"path": "One step, in the reactant's spin, in which one molecule of the co-reactant binds to the centre, and passes a hydrogen to the leaving ligand's donor atom. No other mechanism was searched, and one may be faster. Any complex of the two reactants isn't calculated here. Where a Lewis acid meets a base such as NH3 or H2O, the barrier from their complex can be higher by 100 kJ/mol or more.", "search": "It's the lowest found in 48 tries with the learned potential OrbMol-v2, refined in PBE0-D3(BJ). Only the potential's own saddle, which lies close by, was followed downhill to both sides.", "check_against_measurements": "This kind of step is unchecked, as the check had no such case. A check on 9 measured activation energies (of β-hydride elimination from alkyls of B, Al and Ga, and of the decay of SiH4, Si2H6 and GeH4) missed its marks, as only 5 gave a saddle in PBE0. With ωB97M-V added for such saddles, 9 of the same cases give one, and ωB97M-V is off by a mean of 10 kJ/mol (6.3%), and most on Si2H6, whose saddle lies under its products. Its changes between like molecules are 83% off, and too few are clear for a verdict.", "notes": ["In enthalpy the saddle lies below the separate products, so parting those takes more than this barrier."], "from_the_separate_reactants_to_the_saddle_without_tunnelling": {"enthalpy_at_298_K_kJ_per_mol": {"ωB97M-V": 3.2, "PBE0-D3(BJ)": -5.8, "r²SCAN-D4": -8.2, "ωB97M(2)": 2.7, "CCSD(T)": 2.9}, "agreement": "The 5 values leave its sign open, as at least one is within 4 kJ/mol of zero. They span 11 kJ/mol.", "its_parts_kJ_per_mol": {"ωB97M-V electronic energy": 8.9, "spin–orbit shift": 0.1, "PBE0-D3(BJ) zero-point energy": 0.8, "heating to 298 K": -6.5}, "PBE0-D3(BJ)_entropy_at_298_K_J_per_mol_K": -173, "ωB97M-V_Gibbs_energy_at_1_bar_kJ_per_mol": {"298 K": 55, "500 K": 88, "700 K": 121}, "D3(BJ)_dispersion's_part_of_PBE0's_value_kJ_per_mol": -13.0}, "saddle_in_PBE0-D3(BJ)": {"imaginary_wavenumber_cm⁻¹": 1249, "breaking": [{"bond": "N–H", "length_Å": 1.347, "order": 0.4}, {"bond": "In–N", "length_Å": 2.353, "order": 0.41}], "forming": [{"bond": "N–H", "length_Å": 1.266, "order": 0.45}, {"bond": "In–N", "length_Å": 2.2, "order": 0.56}], "moving_hydrogen's_intrinsic_charge_e": 0.3, "centre's_intrinsic_charge_e": 0.92, "atoms_Å": "In 0.000 0.000 0.000; C 2.348 2.020 -0.265; C 1.870 0.900 0.652; H 3.271 2.482 0.099; H 2.550 1.663 -1.279; H 1.606 2.818 -0.355; H 2.637 0.132 0.755; H 1.688 1.289 1.657; C -1.733 0.962 2.387; C -1.897 0.495 0.946; H -2.685 1.272 2.829; H -1.051 1.813 2.465; H -1.326 0.173 3.025; H -2.339 1.289 0.336; H -2.584 -0.349 0.891; C 2.051 -4.488 -1.547; Si 1.844 -2.830 -0.693; C 2.884 -1.632 -1.696; C 2.505 -2.988 1.053; N 0.201 -2.246 -0.672; Si -1.206 -3.177 -0.228; C -1.117 -4.992 -0.693; C -1.477 -3.115 1.626; C -2.676 -2.467 -1.153; H 3.118 -4.669 -1.704; H 1.568 -4.493 -2.526; H 1.656 -5.324 -0.970; H 3.931 -1.946 -1.671; H 2.565 -1.643 -2.741; H 2.841 -0.605 -1.336; H 1.940 -3.738 1.611; H 3.553 -3.298 1.050; H 2.435 -2.046 1.600; H -0.396 -5.542 -0.087; H -2.100 -5.441 -0.520; H -0.863 -5.140 -1.744; H -1.595 -2.095 1.997; H -2.369 -3.679 1.908; H -0.626 -3.561 2.147; H -2.555 -2.633 -2.227; H -3.596 -2.968 -0.843; H -2.812 -1.397 -0.991; N -0.183 -0.258 -2.177; H -0.006 -1.492 -1.668; H 0.550 0.094 -2.779; H -1.071 -0.060 -2.619"}}, "rates": {"method": "Transition-state theory for this one path, with no tunnelling or recrossing, for a free precursor molecule in 100 Pa of the co-reactant. It's capped where the step or its reverse would outrun the collisions of hard spheres 5 Å across. Where the two bind by over about 90 kJ/mol, most of the precursor can be held as their complex, and reacts more slowly than this. It's the forward rate alone, in the high-pressure limit, so a small molecule at a reactor's pressure can be far slower, and a surface far faster. The rates aren't checked against measurements, and an error of 10 kJ/mol changes one 8-fold at 300 °C. The methods share their entropies, whose error can be tenfold too, and isn't in the spread.", "200 °C": {"log10_of_the_rate_per_s": {"ωB97M-V": 0.7, "PBE0-D3(BJ)": 1.7, "r²SCAN-D4": 2.0, "ωB97M(2)": 0.8, "CCSD(T)": 0.8}, "spread_across_methods_in_powers_of_ten": 1.3, "in_ωB97M-V": {"set_by": "the saddle", "ΔH_kJ_per_mol": 4, "log10_of_the_prefactor_of_exp(−ΔH/RT)_per_s": 1.1}}, "300 °C": {"log10_of_the_rate_per_s": {"ωB97M-V": 0.9, "PBE0-D3(BJ)": 1.8, "r²SCAN-D4": 2.0, "ωB97M(2)": 1.0, "CCSD(T)": 1.0}, "spread_across_methods_in_powers_of_ten": 1.0, "in_ωB97M-V": {"set_by": "the saddle", "ΔH_kJ_per_mol": 4, "log10_of_the_prefactor_of_exp(−ΔH/RT)_per_s": 1.3}}, "400 °C": {"log10_of_the_rate_per_s": {"ωB97M-V": 1.1, "PBE0-D3(BJ)": 1.8, "r²SCAN-D4": 2.0, "ωB97M(2)": 1.2, "CCSD(T)": 1.1}, "spread_across_methods_in_powers_of_ten": 0.9, "in_ωB97M-V": {"set_by": "the saddle", "ΔH_kJ_per_mol": 5, "log10_of_the_prefactor_of_exp(−ΔH/RT)_per_s": 1.5}}}, "species": [{"species": "InEt2(hmds)", "name": "(bis(trimethylsilyl)amido)diethylindium (INCA-1)", "formula": "C10H28InNSi2", "spin": "singlet", "starts_relaxed": {"by the learned potential": 40, "by DFT, until clearly higher": 2}, "in_PBE0-D3(BJ)": {"bonds_to_the_centre": [{"ligand": "Et", "count": 2, "distances_Å": {"In–C": 2.16}, "bond_order": 0.83, "relaxed_force_constant_N_per_m": 184, "ligand's_intrinsic_charge_e": -0.27}, {"ligand": "hmds", "count": 1, "distances_Å": {"In–N": 2.107}, "bond_order": 0.67, "relaxed_force_constant_N_per_m": 196, "ligand's_intrinsic_charge_e": -0.46}], "angles_degrees": {"C–In–C": [137], "C–In–N": [110, 112]}, "centre's_charge_e": {"intrinsic": 1.0, "Bader": 1.34}, "dipole_moment_D": 1.67, "highest_filled_level_eV": -6.2, "orbital_gap_eV": 5.56, "zero_point_energy_kJ_per_mol": 936.5, "entropy_at_298_K_J_per_mol_K": 705, "strongest_harmonic_infrared_bands_[cm⁻¹,km/mol]": [[832, 152], [847, 162], [894, 274], [1048, 512], [1269, 203]], "atoms_Å": "In 0.000 0.000 0.000; C 1.339 0.198 -2.787; C 0.634 1.075 -1.763; H 1.586 0.755 -3.695; H 2.272 -0.210 -2.394; H 0.726 -0.656 -3.080; H 1.269 1.906 -1.446; H -0.266 1.529 -2.188; C -0.403 -0.368 3.040; C -0.953 0.461 1.887; H -0.981 -0.221 3.957; H 0.632 -0.105 3.271; H -0.416 -1.436 2.811; H -0.877 1.530 2.091; H -2.016 0.248 1.736; C 2.798 -3.337 -1.270; Si 1.898 -2.606 0.205; C 2.870 -1.094 0.784; C 1.921 -3.879 1.584; N 0.316 -2.076 -0.167; Si -1.083 -2.994 -0.516; C -0.731 -4.420 -1.681; C -1.903 -3.687 1.025; C -2.326 -1.836 -1.341; H 3.827 -3.601 -1.014; H 2.825 -2.630 -2.103; H 2.299 -4.242 -1.623; H 3.899 -1.363 1.037; H 2.935 -0.322 0.009; H 2.434 -0.650 1.685; H 1.385 -4.785 1.288; H 2.943 -4.171 1.840; H 1.443 -3.490 2.486; H -0.053 -5.145 -1.223; H -1.651 -4.950 -1.940; H -0.268 -4.069 -2.606; H -2.189 -2.884 1.709; H -2.804 -4.255 0.780; H -1.224 -4.351 1.563; H -1.921 -1.400 -2.258; H -3.242 -2.369 -1.608; H -2.635 -1.020 -0.677"}}, {"species": "NH3", "name": "ammonia", "formula": "H3N", "smiles": "N", "spin": "singlet"}, {"species": "InEt2(NH2)", "name": "amidodiethylindium", "formula": "C4H12InN", "spin": "singlet", "starts_relaxed": {"by the learned potential": 32, "by DFT, until clearly higher": 3}, "in_PBE0-D3(BJ)": {"bonds_to_the_centre": [{"ligand": "Et", "count": 2, "distances_Å": {"In–C": 2.163}, "bond_order": 0.84, "relaxed_force_constant_N_per_m": 184, "ligand's_intrinsic_charge_e": -0.29}, {"ligand": "NH2", "count": 1, "distances_Å": {"In–N": 2.03}, "bond_order": 0.98, "relaxed_force_constant_N_per_m": 274, "ligand's_intrinsic_charge_e": -0.39}], "angles_degrees": {"C–In–C": [136], "C–In–N": [112]}, "centre's_charge_e": {"intrinsic": 0.96, "Bader": 1.3}, "dipole_moment_D": 0.73, "highest_filled_level_eV": -6.53, "orbital_gap_eV": 6.02, "zero_point_energy_kJ_per_mol": 403.1, "entropy_at_298_K_J_per_mol_K": 423, "strongest_harmonic_infrared_bands_[cm⁻¹,km/mol]": [[178, 86], [582, 71], [638, 80], [3028, 114], [3115, 70]], "atoms_Å": "In 0.000 0.000 0.000; C -1.500 0.269 2.696; C -1.551 -0.540 1.408; H -0.551 0.136 3.220; H -2.295 -0.021 3.390; H -1.612 1.339 2.507; H -2.514 -0.417 0.906; H -1.456 -1.610 1.614; C 1.854 0.080 -2.479; C 0.597 -0.623 -1.983; H 1.723 1.164 -2.515; H 2.710 -0.115 -1.829; H 2.132 -0.245 -3.486; H 0.735 -1.708 -1.970; H -0.245 -0.438 -2.655; N 1.200 1.471 0.721; H 1.100 1.904 1.624; H 1.986 1.863 0.229"}}, {"species": "SiMe3(NHSiMe3)", "name": "hexamethyldisilazane", "formula": "C6H19NSi2", "smiles": "C[Si](C)(C)N[Si](C)(C)C", "spin": "singlet"}], "run_times": ["search over shapes, conformers and spins, with the learned potential OrbMol-v2, 4 runs (4 to 42 atoms): 11 to 532 s each on 4 vCPUs (AMD EPYC).", "PBE0-D3(BJ) relaxations and vibrations, in the DFT code, 2 runs (28 to 42 atoms): 81 to 519 s each on 16 vCPUs (AMD EPYC).", "single points in four functionals, with PBE0's charges and bond orders, in the DFT code, 3 runs (28 to 46 atoms): 120 to 422 s each on 16 vCPUs (AMD EPYC).", "PBE0-D3(BJ) relaxations and vibrations, in the DFT code (4 atoms): 7 s on 4 vCPUs (AMD EPYC).", "single points in four functionals, with PBE0's charges and bond orders, in the DFT code (4 atoms): 15 s on 4 vCPUs (AMD EPYC).", "PBE0-D3(BJ) relaxations and vibrations, in the DFT code (18 atoms): 114 s on 8 vCPUs (AMD EPYC).", "single points in four functionals, with PBE0's charges and bond orders, in the DFT code (18 atoms): 74 s on 8 vCPUs (AMD EPYC).", "PBE0 single points without and with spin–orbit coupling, in the DFT code, 2 runs (42 to 46 atoms): 49 s each on 16 vCPUs (AMD EPYC).", "CCSD(T) in a triple-zeta basis, and MP2 in a quadruple-zeta one, in the DFT code, 2 runs (42 to 46 atoms): 116 to 200 s each on one H200.", "PBE0 single points without and with spin–orbit coupling, in the DFT code, 2 runs (4 to 18 atoms): 3 to 13 s each on 4 vCPUs (AMD EPYC).", "CCSD(T) in a triple-zeta basis, and MP2 in a quadruple-zeta one, in the DFT code (4 atoms): 3 s on 4 vCPUs (AMD EPYC).", "CCSD(T) in a triple-zeta basis, and MP2 in a quadruple-zeta one, in the DFT code (18 atoms): 128 s on 16 vCPUs (AMD EPYC).", "PBE0 single points without and with spin–orbit coupling, in the DFT code (28 atoms): 22 s on 8 vCPUs (AMD EPYC).", "CCSD(T) in a triple-zeta basis, and MP2 in a quadruple-zeta one, in the DFT code (28 atoms): 26 s on one H100.", "search for the saddle point, with the learned potential OrbMol-v2 (46 atoms): 2,668 s on 4 vCPUs (AMD EPYC).", "PBE0-D3(BJ) saddle search and vibrations, in the DFT code (46 atoms): 564 s on 16 vCPUs (AMD EPYC)."]}